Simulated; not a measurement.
{"material": "amorphous In₅₉Ga₂₂Al₁₉ oxide", "family": "amorphous oxide semiconductors", "design": {"base": "In", "second": "Ga", "second_percent": 22, "third": "Al", "third_percent": 19, "fourth": null, "fourth_percent": 0}, "nominal_atomic_percent": {"Al": 7.6, "Ga": 8.8, "In": 23.6, "O": 60.0}, "method": "One cell of this glass, which learned potentials quenched from the melt and DFT then relaxed. One cell's values scatter about the glass's. Springs kept the hot anions from pairing. So fast a quench leaves more disorder than a real glass has, and the composition may really crystallise or unmix. VASP then calculated the cells in r²SCAN+rVV10 at one k-point, without spin. A cell counts as relaxed if no force is over 0.15 eV/Å. A learned potential proposes how the ions follow a strain or a field, and directions in which it slides are pinned. That can leave one cell's modulus a fifth too high. The moduli are Voigt's averages, an upper bound. Neighbours are counted within 1.32 times the cation's usual distance to its three nearest anions, and their means are over the cations. The mean bond length averages each kind of bond's median. The formation energy is from the elements' crystals and molecules, whose runs had their own cutoff and k-meshes, with no correction. The electrons' responses are plain r²SCAN's. ε∞ is from our DFT code, by perturbation theory on a 3×3×3 mesh, with the cells as VASP had relaxed them. The ions' part of κ is VASP's, with Born charges from a finite field at one k-point. The spectrum is VASP's, of independent electrons on a 3×3×3 mesh, with the empty bands raised by HSE06's shift. Tauc's line is fitted where α is 30,000 to 200,000 per cm, and no gap is given where it ends well below the cells' lowest transitions. The index is at 633 nm, from our DFT code's ε∞, with that spectrum's dispersion.", "check_against_measurements": {"summary": "Against measurements on dense films and bulk glasses of oxides and oxynitrides, this method's mean error, and its root-mean-square error in a change, were: density 1% low and 5% (45 cases); Young's modulus 18% low and 21% (29 cases); index 1% high and 3% (34 cases); dielectric constant κ 3% low and 37% (76 cases); Tauc gap 13% low and 23% (31 cases, and 1 with no value). Over amorphous materials of all sorts, they were 1% high and 2% for 50 bond lengths, and 1% high and 13% for 53 coordination numbers. No formation energy or thermal conductivity was compared. Those cases had ε∞ from VASP's finite field at one k-point, so the index and κ with our DFT code's ε∞ haven't been compared with measurements.", "properties": {"density": {"bar": "met", "least_change_taken_as_resolved": "12%"}, "Young's modulus": {"bar": "missed, with an error in a change of 21% (23% among films), against a bar of 11% and 64% for predicting no change", "least_change_taken_as_resolved": "26%"}, "refractive index": {"bar": "missed, with an error in a change of 4.1% among films, against a bar of 3.5% and 19% for predicting no change", "least_change_taken_as_resolved": "7%"}, "dielectric constant κ": {"bar": "missed, with an error in a change of 37% (45% among films), against a bar of 15% and 90% for predicting no change", "least_change_taken_as_resolved": "57%"}, "mean bond length": {"bar": "missed, with an error in a change of 2.7% among films, against a bar of 2% and 22% for predicting no change", "least_change_taken_as_resolved": "4%"}, "mean coordination number": {"bar": "missed, with an error in a change of 13% (15% among films), against a bar of 10% and 69% for predicting no change", "least_change_taken_as_resolved": "17%"}}}, "atoms_in_the_cell": {"Al": 7, "Ga": 9, "In": 24, "O": 60}, "density_g_per_cm3": 5.911, "youngs_modulus_gpa": 112.296, "mean_coordination": 5.225, "mean_bond_length_angstrom": 2.05, "formation_energy_ev_per_atom": -2.066, "static_dielectric_constant": 15.393, "refractive_index": 2.037, "bulk_modulus_gpa": 109.241, "shear_modulus_gpa": 42.259, "electronic_dielectric_constant": 3.965, "hse06_gap_between_levels_at_gamma_ev": 2.586, "failures": [], "structure_from_the_learned_potential": {"cubic_cell_side_angstrom": 10.868, "positions_angstrom": {"Al": [[5.944, 7.531, 8.396], [8.968, 7.226, 2.674], [6.326, 1.988, 1.269], [9.575, 8.644, 9.168], [5.898, 9.852, 5.851], [3.297, 8.609, 9.906], [9.09, 2.192, 3.277]], "Ga": [[2.793, 9.242, 2.156], [3.305, 8.027, 6.737], [3.44, 0.276, 4.877], [0.593, 0.294, 10.233], [5.178, 10.469, 0.729], [8.212, 6.32, 10.494], [2.627, 5.222, 5.141], [4.244, 3.166, 3.619], [8.001, 5.065, 7.627]], "In": [[10.256, 4.555, 1.876], [0.115, 6.891, 7.042], [0.779, 7.643, 0.531], [8.027, 7.427, 5.699], [0.671, 7.77, 3.992], [7.496, 10.624, 8.303], [2.103, 2.629, 7.512], [1.145, 1.167, 2.779], [0.145, 4.882, 9.724], [6.01, 7.938, 2.963], [8.726, 10.064, 1.234], [5.695, 2.845, 8.853], [4.168, 10.859, 8.113], [9.158, 10.415, 4.807], [3.212, 5.485, 9.393], [6.89, 4.802, 2.842], [3.281, 5.817, 1.735], [8.765, 2.211, 10.587], [6.664, 1.968, 5.735], [5.131, 4.945, 6.475], [1.103, 10.198, 7.348], [3.028, 2.492, 10.847], [10.251, 4.475, 4.908], [9.909, 1.786, 7.041]], "O": [[5.263, 6.146, 2.383], [9.571, 8.37, 4.555], [4.08, 9.504, 5.907], [8.444, 5.793, 1.375], [8.816, 4.979, 9.242], [10.316, 6.097, 3.304], [4.895, 4.696, 8.507], [0.777, 1.175, 8.557], [6.046, 9.158, 7.625], [9.345, 8.16, 7.479], [4.612, 1.352, 0.865], [3.003, 4.576, 3.456], [2.103, 9.367, 0.391], [2.727, 9.359, 8.36], [3.717, 4.371, 0.332], [5.619, 3.204, 2.374], [6.498, 8.597, 4.839], [2.08, 10.246, 3.562], [9.729, 0.421, 3.011], [5.347, 0.512, 4.955], [0.188, 3.387, 6.571], [1.221, 6.318, 8.639], [6.852, 0.209, 1.105], [7.647, 6.524, 3.804], [4.678, 9.727, 10.017], [8.698, 3.971, 3.588], [0.955, 5.902, 5.325], [3.19, 3.904, 6.277], [1.46, 8.349, 6.166], [5.921, 1.081, 7.687], [4.151, 7.362, 8.385], [10.663, 0.15, 6.046], [3.032, 7.083, 10.775], [10.363, 8.382, 2.003], [1.883, 3.768, 9.278], [9.244, 5.673, 6.371], [6.751, 2.736, 10.549], [3.843, 6.517, 5.726], [7.787, 8.442, 2.023], [10.854, 2.867, 3.204], [9.853, 7.253, 10.214], [6.709, 6.42, 7.114], [8.077, 2.304, 1.819], [8.266, 9.555, 9.846], [0.212, 9.547, 9.263], [0.945, 5.586, 0.806], [5.594, 3.665, 4.873], [1.597, 1.203, 0.706], [9.897, 0.537, 0.252], [6.743, 7.052, 9.83], [2.279, 7.532, 2.685], [3.735, 1.888, 8.944], [8.593, 1.545, 8.557], [3.066, 1.759, 3.745], [2.687, 0.745, 6.562], [7.597, 10.583, 6.166], [6.991, 3.602, 7.183], [10.302, 3.448, 0.138], [4.622, 9.34, 2.105], [8.649, 1.842, 5.046]]}}, "structure_relaxed_by_dft": {"cubic_cell_side_angstrom": 10.838, "positions_angstrom": {"Al": [[5.916, 7.514, 8.37], [8.943, 7.207, 2.69], [6.33, 1.982, 1.261], [9.521, 8.606, 9.138], [5.886, 9.847, 5.822], [3.306, 8.58, 9.839], [9.067, 2.202, 3.284]], "Ga": [[2.758, 9.24, 2.119], [3.292, 8.02, 6.702], [3.423, 0.259, 4.854], [0.668, 0.211, 10.257], [5.18, 10.437, 0.726], [8.159, 6.283, 10.488], [2.618, 5.198, 5.116], [4.222, 3.146, 3.6], [7.974, 5.051, 7.614]], "In": [[10.241, 4.553, 1.87], [0.117, 6.884, 7.03], [0.762, 7.632, 0.473], [8.005, 7.419, 5.692], [0.687, 7.774, 3.978], [7.461, 10.594, 8.294], [2.097, 2.613, 7.502], [1.109, 1.164, 2.799], [0.133, 4.857, 9.685], [5.981, 7.92, 2.958], [8.724, 10.002, 1.242], [5.677, 2.855, 8.854], [4.147, 0.022, 8.098], [9.116, 10.374, 4.788], [3.198, 5.476, 9.368], [6.858, 4.779, 2.875], [3.262, 5.812, 1.722], [8.788, 2.17, 10.568], [6.651, 1.989, 5.721], [5.117, 4.941, 6.454], [1.081, 10.163, 7.335], [3.011, 2.499, 10.835], [10.23, 4.468, 4.904], [9.869, 1.781, 7.017]], "O": [[5.233, 6.124, 2.395], [9.539, 8.338, 4.501], [4.081, 9.463, 5.82], [8.419, 5.756, 1.395], [8.78, 4.929, 9.236], [10.306, 6.096, 3.292], [4.879, 4.697, 8.482], [0.803, 1.129, 8.572], [6.018, 9.125, 7.58], [9.3, 8.158, 7.439], [4.618, 1.353, 0.829], [2.971, 4.552, 3.424], [2.076, 9.393, 0.333], [2.728, 9.334, 8.304], [3.726, 4.373, 0.322], [5.603, 3.178, 2.361], [6.543, 8.641, 4.786], [2.032, 10.193, 3.558], [9.72, 0.438, 3.015], [5.338, 0.546, 4.942], [0.2, 3.369, 6.564], [1.221, 6.34, 8.642], [6.856, 0.201, 1.141], [7.621, 6.501, 3.822], [4.683, 9.703, 9.968], [8.656, 3.965, 3.622], [0.952, 5.888, 5.327], [3.19, 3.88, 6.257], [1.443, 8.336, 6.129], [5.902, 1.085, 7.68], [4.128, 7.34, 8.36], [10.625, 0.143, 6.023], [3.032, 7.092, 10.751], [10.325, 8.377, 1.959], [1.868, 3.768, 9.248], [9.228, 5.664, 6.371], [6.775, 2.71, 10.514], [3.835, 6.505, 5.693], [7.749, 8.388, 2.001], [10.826, 2.885, 3.22], [9.791, 7.207, 10.17], [6.684, 6.412, 7.096], [8.076, 2.31, 1.819], [8.215, 9.51, 9.826], [0.215, 9.451, 9.243], [0.948, 5.58, 0.782], [5.589, 3.688, 4.836], [1.621, 1.198, 0.758], [9.909, 0.487, 0.258], [6.68, 7.002, 9.814], [2.258, 7.521, 2.64], [3.717, 1.902, 8.931], [8.583, 1.524, 8.547], [3.035, 1.742, 3.727], [2.681, 0.739, 6.543], [7.582, 10.575, 6.168], [6.964, 3.589, 7.161], [10.307, 3.422, 0.153], [4.591, 9.315, 2.097], [8.633, 1.841, 5.045]]}}, "run_times": ["r²SCAN response to a field in our DFT code, 4 runs (100 atoms): 25 to 30 s each on one H100."]}